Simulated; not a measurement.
{"formula": "C21H12ClN3O", "space_group": "P-1", "property": "refractive index and optical absorption", "method": {"name": "r²SCAN+rVV10 by independent particles, moved to HSE06's gap, without excitons, local fields, phonons or spin–orbit coupling", "program": "dft", "known_error": "In our tests on three crystals of molecules or rare-gas atoms the refractive index was 6 to 9% too high, partly because their relaxed cells are denser than the measured ones."}, "notes": ["Local fields, which are strong in a molecule or a molecular ion, would lower the index most along its bonds, and can halve the birefringence, though they hardly changed a carbonate's.", "The onsets rest on HSE06's gap, which is too narrow in such crystals, and leave out excitons, which lower a real edge and so take back much of that error, or reverse it. In our two tests, that gap lay 0.3 and 0.4 eV above the measured edge of absorption.", "Coordinates of k are in the reciprocal axes of the conventional cell.", "The remaining notes are on the crystal's structure and ground state.", "In a crystal of molecules, the gap in r²SCAN+rVV10 was typically 35 to 45% narrower than by G₀W₀ in our tests."], "values": {"refractive_index_at_long_wavelengths": 1.87, "electronic_permittivity": 3.51, "refractive_index_at_589_nm": 1.97, "refractive_index_at_589_nm_by_polarisation": {"at 43° from a": 1.7, "at 33° from b": 1.98, "at 47° from c": 2.21}, "birefringence_at_long_wavelengths": 0.399, "birefringence_at_589_nm": 0.501, "abbe_number": 9.7, "onset_of_direct_absorption_at_1_per_μm_eV": 3.1, "onset_above_band_gap_eV": 0.04, "onset_of_direct_absorption_at_10_per_μm_eV": 3.21, "direct_absorption_at_589_nm_per_μm": 0, "efficiency_of_an_ideal_solar_cell_0.5_μm_thick_by_direct_absorption_percent": 3.3}, "structure": {"cell": {"a": 8.727, "b": 10.27, "c": 11.01, "alpha": 99.61, "beta": 97.18, "gamma": 117.79}, "sites": [["C", "2i", 0.0104, 0.2932, 0.4887], ["C", "2i", 0.0127, 0.3606, 0.2866], ["C", "2i", 0.0672, 0.7415, 0.4098], ["C", "2i", 0.0722, 0.676, 0.6126], ["C", "2i", 0.1564, 0.2386, 0.8756], ["C", "2i", 0.1717, 0.3786, 0.9249], ["C", "2i", 0.1746, 0.2972, 0.4851], ["C", "2i", 0.2295, 0.7463, 0.41], ["C", "2i", 0.2339, 0.6802, 0.6099], ["C", "2i", 0.2714, 0.2311, 0.8017], ["C", "2i", 0.2927, 0.6841, 0.058], ["C", "2i", 0.3018, 0.5115, 0.9015], ["C", "2i", 0.2958, 0.825, 0.111], ["C", "2i", 0.2956, 0.8653, 0.2392], ["C", "2i", 0.2966, 0.9231, 0.0363], ["C", "2i", 0.2946, 0.9975, 0.2913], ["C", "2i", 0.2955, 0.0552, 0.0872], ["C", "2i", 0.2931, 0.0915, 0.2145], ["C", "2i", 0.3115, 0.7141, 0.5088], ["C", "2i", 0.4021, 0.3611, 0.7773], ["C", "2i", 0.4155, 0.5004, 0.8265], ["H", "2i", 0.0014, 0.7633, 0.3322], ["H", "2i", 0.0539, 0.136, 0.8926], ["H", "2i", 0.0812, 0.3844, 0.9814], ["H", "2i", 0.2666, 0.6043, 0.1174], ["H", "2i", 0.2982, 0.658, 0.6882], ["H", "2i", 0.2975, 0.8921, 0.9376], ["H", "2i", 0.2961, 0.0279, 0.3908], ["H", "2i", 0.2904, 0.1937, 0.2554], ["H", "2i", 0.2978, 0.1305, 0.0287], ["H", "2i", 0.4359, 0.7158, 0.5054], ["H", "2i", 0.4901, 0.3531, 0.7193], ["H", "2i", 0.5174, 0.6028, 0.8088], ["O", "2i", 0.3128, 0.7743, 0.3134], ["N", "2i", 0.0889, 0.392, 0.2077], ["N", "2i", 0.3075, 0.3004, 0.479], ["N", "2i", 0.319, 0.6541, 0.9471], ["Cl", "2i", 0.2467, 0.0543, 0.7347]], "relaxed_in": "r²SCAN+rVV10", "starting_structure": "a measured one from the Crystallography Open Database"}, "ground_state": {"method": "r²SCAN+rVV10", "program": "dft", "energy_above_hull_meV_per_atom": 326, "magnetic_order": "none"}, "notes_on_the_results": {"notes": ["Every transition is moved up by 0.72 eV, which makes the least direct gap 3.10 eV, as in HSE06. The band gap in HSE06 is 3.06 eV, and without phonons nothing is absorbed between the two.", "The transition across r²SCAN+rVV10's least direct gap, at the zone-boundary point k = (0, 0.5, −0.5), is forbidden or nearly so: its Kane energy 2|p|²/m is under 0.01 eV. The first transition at that point whose mean Kane energy is 1 eV or more lies 0.50 eV higher.", "Some polarisation reaches 1 per μm at 3.10 eV, and at 3.80 eV all of them do, a spread of 0.71 eV. The first polarisation lies at 49° from b and the last nearly perpendicular to the bc plane, 88° apart.", "Up to 10 eV, the mean ε₂, smoothed by 0.1 eV, has 6 peaks, of which the lowest in energy and the most prominent are 3.9 at 3.6 eV, 3.9 at 5.2 eV, 2.8 at 6.0 eV and 2.1 at 8.9 eV.", "Sunlight (AM1.5G) offers 1.6 mA/cm² above the band gap of 3.06 eV, of which a film 500 nm thick on a mirror, with no reflection at its front, absorbs 1.3. With only the radiative loss of a perfect absorber with that gap, a film's efficiency would be 3.3%.", "The remaining notes are on the crystal's structure and ground state.", "Its volume ends 6% smaller than in the measured structure from which it began. The calculation leaves out thermal and zero-point expansion."]}, "run_times": {"this_property": ["HSE06 single point with band energies (76 atoms, 12 k-points, bands at 7 k-points): 76 s on 32 vCPUs (Intel Xeon).", "r²SCAN+rVV10 single point with independent-particle optics (76 atoms, 24 k-points, 318 bands, k·p interpolation between the k-points): 1.9 min on 16 vCPUs (Intel Xeon).", "r²SCAN+rVV10 single point with independent-particle optics (76 atoms, 24 k-points, 1 k-point for the optics, 101 empty bands): 61 s on 16 vCPUs (Intel Xeon).", "Together these used 87 vCPU-minutes."]}}